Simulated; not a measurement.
{"formula": "Mg4NiCu", "space_group": "P6_222", "property": "Bader charges", "method": {"name": "r²SCAN, with Bader's analysis of the density", "program": "our DFT code", "known_error": "In our tests on over 100 crystals, our DFT code's and VASP's mean charges of an element differed by 0.01 e in the median, and by about 0.3 e at most, in perchlorates, where our DFT code's match a calculation with all the electrons."}, "notes": ["Sites are numbered by element in the order of the structure's list, and are given only where an element's atoms differ by 0.05 e or more.", "A Bader charge is not an oxidation state: in a salt it's usually smaller, and in an alloy it also counts how the atoms share the space.", "Our own script averages the atoms' charges, and gives any maximum of the density on a bond between two like atoms of a non-metal or metalloid to those atoms.", "Electrons between the atoms, as in an electride, count as an atom's unless the density has a maximum there."], "structure": {"cell": {"a": 5.169, "c": 13.377}, "sites": [["Mg", "6f", 0.5, 0, 0.114], ["Mg", "6i", 0.1616, 0.3232, 0], ["Ni", "3b", 0, 0, 0.5], ["Cu", "3d", 0.5, 0, 0.5]], "relaxed_in": "r²SCAN", "starting_structure": "a calculated one from the Materials Project"}, "values": {"mean_charges_e": {"Mg": 1.36, "Ni": -2.83, "Cu": -2.63}, "charges_of_unlike_sites_e": {"Mg1": 1.33, "Mg2": 1.4}, "mean_basin_volumes_Å3": {"Mg": 8.3, "Ni": 35.1, "Cu": 35.0}}, "ground_state": {"method": "r²SCAN", "program": "our DFT code", "energy_above_hull_meV_per_atom": 0, "magnetic_order": "none"}, "run_times": {"this_property": ["Our DFT code, r²SCAN single point with Bader charges (18 atoms, 400 k-points): 21 s on 16 vCPUs (AMD EPYC)."]}}